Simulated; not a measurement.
{"material": "amorphous SiO₂/largely crystalline HfO₂ with an oxide layer of 75% Gd and 25% Th", "family": "dipole layers between amorphous silica and largely crystalline hafnia", "design": {"dopant": "Gd", "codopant": "Th", "share": 25}, "added_cations_1e14_per_cm2": {"Gd": 5.44, "Th": 1.81}, "method": "Learned potentials made this structure. NEP89 quenched the two films, and PET-MAD relaxed them, and then, with every mass set to 25 u, melted the middle of the stack at 5000 K, held it at 3200 K for 4.5 ps, cooled it to 1400 K in 9 ps and then to 100 K, and relaxed it. r²SCAN in VASP at 420 eV (PAW, Γ point, dipole correction) then relaxed it for up to 12 steps, towards 0.12 eV/Å. Atoms tagged 0 stayed where the potentials put them, and those tagged 2 moved as one body. A threshold shift is the vacuum step of a blank, which is the same stack with a layer of HfO₂, less this stack's. The learned potential is poor for open 4f shells, so it melted Y in place of Gd, and only the DFT relaxation tells the two apart. There Gd is trivalent, with its 4f electrons held in the core, so their levels are left out of the gap. Our DFT code has no PAW file of Eu, Gd or Yb with 4f in the core, so VASP calculated these cells. The undoped ones are our DFT code's.", "check_against_measurements": "This method missed its check: for six elements, differences between mean shifts were 0.32 V off, where 0.25 was allowed and predicting no change gives 0.44. That supports a large change's direction, and not its size. The other quantities are unchecked. Measured with Gd alone, in other stacks: about −0.35 V from a cap of unknown dose, though +0.11 V without the gate's silicon overlayer (Caraveo-Frescas et al., Applied Physics Letters, 2012). No measured shift was compared for Th.", "limits": "There is no silicon channel, gate metal or fixed charge, and the layer was put at the interface by hand. The potentials have no explicit long-range electrostatics. PET-MAD's energies favour large dipoles more than r²SCAN's do, so it probably exaggerates differences between layers. The slab's free faces can set its gap. The melt's height is fixed by an assumed volume for each oxide, which the added thickness mostly repeats.", "note": "This is one small glass. Its step scatters from glass to glass by 0.6 to 1.2 V, depending on the layer, so only the mean of many is a prediction. A state's shares are of its weight inside VASP's PAW spheres, and another division would give other shares.", "zero_of_the_shifts": "The blank only adds HfO₂ to HfO₂, which should shift nothing, yet its vacuum step lies 0.26 ± 0.05 V from that of the stack with no layer, for an unknown cause. So the zero of these shifts is unsure by about that much, and those from the blank were mostly more negative than the measured ones.", "threshold_shift_of_all_cells_V": {"mean": -0.355, "standard_error": 0.073, "cells": 128, "mean_from_the_stack_with_no_layer": -0.09}, "r2SCAN": {"vacuum_step_hafnia_less_silica_eV": -1.692, "slab_gap_eV": 3.838, "highest_filled_state_shares": {"O": 0.92, "Si": 0.0, "Hf": 0.04, "Gd": 0.04, "Th": 0.01}, "lowest_empty_state_shares": {"O": 0.14, "Si": 0.0, "Hf": 0.86, "Gd": 0.0, "Th": 0.0}, "threshold_shift_V": -0.236, "largest_force_left_eV_per_angstrom": 0.276, "dopants": {"Gd": {"effective_coordination_number": 5.32, "oxygen_bond_angstrom": 2.289, "share_of_its_oxygens_on_Si": 0.48, "share_of_its_oxygens_on_Hf": 0.48}, "Th": {"effective_coordination_number": 6.16, "oxygen_bond_angstrom": 2.362, "share_of_its_oxygens_on_Si": 0.33, "share_of_its_oxygens_on_Hf": 0.58}}, "Si_O_Si_bridges": 42, "oxygens_on_one_Si": 12, "O_O_bonds": 0}, "structure_from_the_learned_potentials": {"cell_angstrom": [10.5, 10.5, 29.0], "elements": "O O O O Si O O Si Si Si O O Si O O O O Si Si O O O O O Si Si O Si O O O O O Si Si Si O Si Si Si Si O O O O O O Si O O O O O O O O O O Si Si Si O O Si O O Si O O O Si O O O O O Hf O O Hf O O O O Hf O O O O O O O Hf O Hf O Hf O O Hf O O Hf Hf Hf Hf O Hf Hf O O Hf O O Hf O O O O O O Hf Hf O Hf O O O O O Hf Hf Hf O O Hf O Hf O O Hf O O O O O Gd Gd O Gd Th O O O O Gd O O O Gd O O Gd O Th", "tags": "101101000001100010010001011001010111111110001101100101011110111010010001211112222122122111112211122211121112211212122121211121121212222212211222111111111111111111111", "positions_angstrom": [[1.477, 8.253, 9.832], [8.428, 9.501, 7.36], [1.18, 2.39, 9.622], [10.027, 4.596, 15.667], [6.46, 1.243, 5.884], [8.789, 6.861, 11.534], [7.334, 5.438, 5.601], [0.918, 10.482, 6.398], [5.293, 10.36, 8.129], [8.407, 6.592, 6.059], [3.147, 2.494, 5.967], [9.031, 2.971, 13.901], [7.392, 7.626, 11.166], [2.041, 4.934, 5.937], [6.105, 4.55, 7.85], [6.341, 0.931, 7.476], [5.256, 0.124, 9.727], [0.314, 2.493, 8.211], [7.405, 8.448, 8.056], [1.679, 0.511, 11.552], [0.814, 1.424, 7.12], [8.409, 8.034, 5.229], [5.873, 8.886, 7.667], [4.578, 5.141, 10.107], [0.693, 5.272, 6.805], [7.53, 9.135, 13.822], [5.75, 1.816, 11.942], [3.574, 0.929, 6.012], [9.287, 2.164, 8.604], [5.356, 2.702, 9.491], [3.861, 0.274, 7.488], [2.551, 6.799, 14.421], [2.281, 0.068, 5.5], [0.281, 9.107, 9.039], [2.413, 7.47, 12.983], [10.244, 6.331, 11.994], [10.093, 5.222, 13.157], [0.67, 6.851, 9.409], [9.08, 1.194, 9.896], [9.065, 4.561, 14.273], [2.268, 0.139, 13.039], [7.872, 6.982, 7.551], [10.147, 10.115, 5.449], [5.003, 0.852, 5.214], [3.809, 1.316, 16.095], [9.853, 7.757, 9.0], [0.218, 3.897, 7.47], [5.894, 1.482, 10.398], [3.548, 0.982, 13.516], [9.927, 5.966, 6.034], [1.153, 6.205, 8.032], [6.116, 6.672, 11.446], [7.592, 0.254, 5.223], [2.773, 9.082, 13.168], [3.555, 4.084, 7.978], [7.536, 1.136, 10.318], [7.337, 8.825, 12.235], [4.751, 4.739, 12.792], [0.959, 1.962, 11.215], [6.264, 4.364, 6.219], [4.72, 5.824, 11.595], [9.912, 10.317, 9.644], [0.43, 5.785, 10.595], [4.898, 4.13, 8.891], [9.791, 1.768, 11.262], [6.743, 2.852, 5.769], [3.355, 4.049, 6.352], [1.389, 2.897, 12.432], [0.94, 9.397, 7.602], [4.732, 4.597, 5.663], [8.635, 9.6, 5.751], [7.361, 8.32, 9.69], [4.464, 9.642, 21.971], [5.668, 2.728, 17.928], [8.452, 9.719, 18.217], [8.319, 4.494, 19.928], [7.219, 1.973, 16.483], [7.233, 0.896, 23.73], [1.936, 9.64, 21.765], [0.693, 2.642, 23.353], [7.233, 7.898, 23.742], [8.127, 6.244, 17.909], [7.233, 4.391, 23.737], [4.79, 4.396, 23.779], [4.35, 1.059, 18.016], [4.79, 7.89, 23.782], [4.469, 2.644, 21.966], [8.266, 7.822, 20.153], [8.381, 0.885, 20.206], [0.617, 0.839, 19.962], [0.288, 5.68, 18.364], [5.846, 8.169, 19.399], [5.938, 2.643, 23.359], [9.712, 9.642, 21.974], [4.391, 4.371, 18.157], [6.029, 0.348, 16.955], [6.798, 2.63, 19.744], [4.791, 0.895, 23.782], [7.184, 6.151, 21.782], [5.937, 9.642, 23.363], [2.236, 3.868, 15.127], [3.154, 7.835, 20.034], [9.674, 0.925, 18.5], [0.688, 6.143, 23.355], [1.794, 2.549, 19.663], [1.823, 9.713, 19.527], [3.094, 2.749, 18.159], [3.35, 7.892, 22.25], [5.933, 6.143, 23.363], [2.76, 4.447, 20.053], [7.644, 4.055, 16.62], [8.597, 7.894, 22.264], [5.827, 0.816, 19.659], [7.183, 9.644, 21.778], [6.975, 6.188, 19.64], [4.467, 6.144, 21.963], [10.046, 4.396, 23.784], [5.688, 4.372, 19.855], [1.986, 7.896, 23.729], [8.201, 2.436, 18.328], [9.713, 6.146, 21.97], [1.777, 6.276, 19.641], [7.118, 9.701, 19.688], [0.096, 7.717, 16.196], [3.353, 4.394, 22.247], [3.118, 0.929, 20.012], [7.531, 7.962, 14.9], [1.94, 2.645, 21.765], [3.388, 9.662, 18.073], [1.987, 4.39, 23.722], [4.307, 7.814, 18.144], [3.355, 0.893, 22.248], [8.601, 4.395, 22.262], [10.046, 0.894, 23.782], [9.716, 2.646, 21.97], [0.692, 9.64, 23.354], [0.686, 8.011, 19.737], [8.604, 0.894, 22.259], [1.986, 0.89, 23.718], [8.846, 10.102, 13.893], [9.189, 4.33, 17.927], [1.937, 6.149, 21.769], [10.044, 7.891, 23.786], [7.189, 2.648, 21.776], [3.442, 6.832, 11.88], [5.554, 6.107, 18.12], [1.43, 5.902, 15.963], [7.578, 1.46, 13.065], [2.942, 6.184, 17.906], [4.616, 10.026, 15.202], [6.559, 6.121, 15.905], [0.188, 2.891, 18.441], [0.566, 10.0, 17.821], [9.185, 1.156, 16.363], [4.773, 4.58, 16.162], [9.692, 7.842, 18.202], [1.119, 0.4, 14.215], [4.905, 8.016, 16.272], [7.654, 5.27, 14.197], [0.673, 2.616, 14.468], [6.351, 10.237, 14.03], [6.388, 2.35, 14.72], [10.272, 9.774, 15.543], [0.816, 7.431, 12.54], [4.209, 3.137, 14.292]]}, "structure_after_r2SCAN": {"cell_angstrom": [10.5, 10.5, 29.0], "elements": "O O O O Si O O Si Si Si O O Si O O O O Si Si O O O O O Si Si O Si O O O O O Si Si Si O Si Si Si Si O O O O O O Si O O O O O O O O O O Si Si Si O O Si O O Si O O O Si O O O O O Hf O O Hf O O O O Hf O O O O O O O Hf O Hf O Hf O O Hf O O Hf Hf Hf Hf O Hf Hf O O Hf O O Hf O O O O O O Hf Hf O Hf O O O O O Hf Hf Hf O O Hf O Hf O O Hf O O O O O Gd Gd O Gd Th O O O O Gd O O O Gd O O Gd O Th", "tags": "101101000001100010010001011001010111111110001101100101011110111010010001211112222122122111112211122211121112211212122121211121121212222212211222111111111111111111111", "positions_angstrom": [[1.513, 8.301, 9.789], [8.428, 9.501, 7.36], [1.175, 2.468, 9.609], [10.004, 4.877, 15.607], [6.46, 1.243, 5.884], [9.003, 7.232, 11.59], [7.334, 5.438, 5.601], [0.918, 10.482, 6.398], [5.293, 10.36, 8.129], [8.407, 6.592, 6.059], [3.147, 2.494, 5.967], [9.035, 3.405, 13.693], [7.499, 7.709, 11.137], [2.041, 4.934, 5.937], [6.105, 4.55, 7.85], [6.341, 0.931, 7.476], [5.247, 0.116, 9.73], [0.314, 2.493, 8.211], [7.405, 8.448, 8.056], [1.65, 0.606, 11.467], [0.814, 1.424, 7.12], [8.409, 8.034, 5.229], [5.873, 8.886, 7.667], [4.567, 5.145, 10.089], [0.693, 5.272, 6.805], [7.596, 9.43, 13.651], [5.717, 1.977, 11.859], [3.574, 0.929, 6.012], [9.287, 2.164, 8.604], [5.321, 2.674, 9.406], [3.861, 0.274, 7.488], [2.845, 6.957, 14.199], [2.281, 0.068, 5.5], [0.282, 9.134, 9.038], [2.686, 7.713, 12.81], [10.45, 6.636, 12.0], [10.359, 5.643, 13.268], [0.716, 6.894, 9.387], [9.062, 1.198, 9.883], [9.146, 4.954, 14.161], [2.301, 0.311, 12.935], [7.872, 6.982, 7.551], [10.147, 10.115, 5.449], [5.003, 0.852, 5.214], [3.954, 1.709, 15.875], [9.875, 7.769, 8.986], [0.218, 3.897, 7.47], [5.859, 1.499, 10.356], [3.542, 1.234, 13.352], [9.927, 5.966, 6.034], [1.153, 6.205, 8.032], [6.385, 6.544, 11.173], [7.592, 0.254, 5.223], [3.002, 9.321, 13.06], [3.555, 4.084, 7.978], [7.515, 1.163, 10.309], [7.039, 8.741, 12.296], [4.88, 5.023, 12.754], [0.92, 2.061, 11.189], [6.264, 4.364, 6.219], [4.882, 5.968, 11.463], [9.917, 10.334, 9.665], [0.523, 5.901, 10.644], [4.898, 4.13, 8.891], [9.752, 1.861, 11.223], [6.743, 2.852, 5.769], [3.355, 4.049, 6.352], [1.32, 2.984, 12.42], [0.94, 9.397, 7.602], [4.732, 4.597, 5.663], [8.635, 9.6, 5.751], [7.45, 8.447, 9.688], [4.478, 10.042, 21.592], [5.706, 3.107, 17.643], [8.51, 10.105, 17.848], [8.315, 4.852, 19.625], [7.208, 2.329, 16.222], [7.247, 1.296, 23.352], [1.949, 10.04, 21.386], [0.707, 3.042, 22.974], [7.246, 8.298, 23.363], [8.135, 6.583, 17.596], [7.246, 4.791, 23.358], [4.803, 4.796, 23.4], [4.412, 1.43, 17.804], [4.803, 8.29, 23.403], [4.482, 3.044, 21.587], [8.278, 8.224, 19.801], [8.441, 1.252, 19.833], [0.667, 1.216, 19.581], [0.29, 5.995, 18.185], [5.892, 8.574, 19.045], [5.952, 3.043, 22.981], [9.725, 10.042, 21.595], [4.411, 4.748, 17.885], [6.116, 0.673, 16.839], [6.856, 3.067, 19.401], [4.804, 1.295, 23.403], [7.198, 6.551, 21.403], [5.95, 10.042, 22.984], [2.146, 4.017, 14.96], [3.207, 8.232, 19.683], [9.729, 1.282, 18.136], [0.701, 6.543, 22.977], [1.811, 2.933, 19.303], [1.854, 10.087, 19.145], [3.149, 3.118, 17.868], [3.363, 8.292, 21.872], [5.946, 6.543, 22.984], [2.808, 4.832, 19.708], [7.598, 4.431, 16.334], [8.61, 8.294, 21.885], [5.867, 1.25, 19.418], [7.196, 10.044, 21.399], [6.998, 6.589, 19.302], [4.48, 6.544, 21.584], [10.059, 4.796, 23.405], [5.717, 4.765, 19.547], [2.0, 8.296, 23.35], [8.265, 2.805, 17.991], [9.726, 6.546, 21.591], [1.814, 6.658, 19.307], [7.136, 10.132, 19.287], [0.256, 7.931, 15.933], [3.366, 4.794, 21.869], [3.142, 1.306, 19.662], [7.94, 8.502, 14.929], [1.953, 3.045, 21.386], [3.45, 10.036, 17.718], [2.0, 4.789, 23.343], [4.346, 8.183, 17.832], [3.368, 1.293, 21.869], [8.614, 4.795, 21.884], [10.06, 1.294, 23.403], [9.729, 3.046, 21.591], [0.705, 10.04, 22.976], [0.755, 8.396, 19.406], [8.617, 1.294, 21.881], [2.0, 1.29, 23.34], [8.898, 10.376, 13.34], [9.208, 4.688, 17.605], [1.95, 6.549, 21.39], [10.057, 8.291, 23.407], [7.202, 3.048, 21.397], [3.728, 7.136, 11.68], [5.566, 6.482, 17.828], [1.554, 6.124, 15.683], [7.658, 1.797, 12.842], [2.98, 6.555, 17.6], [4.626, 10.341, 14.967], [6.543, 6.463, 15.621], [0.233, 3.238, 18.062], [0.597, 10.334, 17.48], [9.224, 1.537, 15.971], [4.75, 4.937, 15.907], [9.724, 8.173, 17.892], [1.169, 0.481, 14.124], [5.021, 8.328, 15.974], [7.817, 5.791, 13.97], [0.534, 2.7, 14.498], [6.48, 10.571, 13.94], [6.387, 2.691, 14.498], [10.084, 9.88, 15.217], [1.079, 7.73, 12.414], [4.165, 3.386, 14.121]]}, "run_times": ["melt and quench of 2 cells with the learned potential PET-MAD, 64 runs (165 atoms): 2,091 to 6,829 s each on 4 vCPUs (AMD EPYC, Intel Xeon).", "r²SCAN relaxation in VASP, 128 runs (165 atoms): 1,042 to 4,880 s each on 16 vCPUs (AMD EPYC, Intel Xeon).", "HSE06 single point in VASP, 4 runs (165 atoms): 1,781 to 2,546 s each on 16 vCPUs (AMD EPYC)."]}